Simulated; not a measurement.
{"formula": "Au5Ga2Sn2", "space_group": "C2/m", "property": "Mössbauer parameters", "of": {"nucleus": "119Sn"}, "method": {"name": "r²SCAN", "program": "dft", "known_error": "In our tests its isomer shifts missed 27 measured ones by 0.12 mm/s on average, and its splittings were typically a quarter off, and too large for tin(II)."}, "notes": ["The parameters are for atoms at rest. Velocities are for the γ ray of 23.87 keV. The splitting has the sign of eQVzz, for the excited level's tabulated quadrupole moment Q of −132 mb (Stone, IAEA, INDC(NDS)-0833, 2021).", "The isomer shift is against CaSnO₃ or SnO₂, from the density at the nucleus by a straight line that is fitted to the measured shifts of 27 sites. How well it ranks similar crystals hasn't been tested.", "Spin–orbit coupling is left out, which can move the gradients at and beside Au and Sn. In our tests it moved some heavy elements' by next to nothing, and Bi's in Bi₂Se₃ by over half."], "values": {"sites": {"Sn": {"isomer_shift_mm_per_s": 2.49, "quadrupole_splitting_mm_per_s": -0.5, "Vzz_1e21_V_per_m2": 5.61, "asymmetry": 0.72, "Vzz_axis": "towards a neighbouring Au"}}}, "structure": {"cell": {"a": 12.981, "b": 4.459, "c": 8.488, "beta": 127.53}, "sites": [["Au", "2a", 0, 0, 0], ["Au", "4i", 0.1146, 0, 0.6995], ["Au", "4i", 0.3568, 0, 0.7392], ["Ga", "4i", 0.1265, 0, 0.4026], ["Sn", "4i", 0.3706, 0, 0.0864]], "relaxed_in": "r²SCAN", "starting_structure": "a calculated one from the Alexandria database"}, "ground_state": {"method": "r²SCAN", "program": "dft", "energy_above_hull_meV_per_atom": 76, "magnetic_order": "none"}, "notes_on_the_results": {"notes": ["By Löwdin's projections, Sn's valence shell holds 1.69 s and 2.57 p electrons, of which the p orbital along the axis of Vzz holds 0.80 electrons, and the two across it 0.88 each on average. These counts move charge from anions to cations, so they compare only between sites with like neighbours, and to about 0.03 electron. In our tests an imbalance of under 0.2 electron followed the gradient poorly. In a few test crystals an s electron was worth about +3.6 mm/s of shift, and a p electron −0.4.", "The remaining notes are on the crystal's structure and ground state.", "Another structure of this formula, one from Alexandria in space group C2/m too but with its atoms arranged differently, lies 54 meV per atom below the crystal."]}, "run_times": {"this_property": ["r²SCAN single point with electric field gradients, 2 runs (9 atoms): 18 s (1,080 k-points) and 43 s (2,160 k-points) on 16 vCPUs.", "r²SCAN single point (9 atoms, 480 k-points): 16 s on 16 vCPUs (Intel Xeon).", "Together these used 21 vCPU-minutes."]}}